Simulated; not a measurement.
{"title": "Ag dissolved in Al₃Sc", "series": ["Ag in intermetallic compounds, on a host atom's site", "Guests in Al₃Sc, on the Al site", "Guests in Al₃Sc, on the Sc site"], "method": "Plane-wave PAW DFT in our DFT code, in a neutral periodic cell of the ideal crystal, of fixed size, at 0 K, with no zero-point energy or spin–orbit coupling. The learned potential PET-OMat-S 1.0 proposed starting structures, and gives none of the values. r²SCAN relaxed them with quicker settings: a 2×2×2 k-mesh, a smearing of 0.2 eV, coarser grids, larger cores for a host's late metals, and plane waves that fade out around 390 eV. r²SCAN's energies are single points at those structures, on a 6×6×6 mesh (interpolated from a coarser one) with that cutoff at 450 eV and a search for lower electronic and magnetic states, and are extrapolated from a smearing of 0.1 eV to none. PBEsol, RPBE and optB86b-vdW gave single points on the coarse mesh, with spin only where r²SCAN has moments and with those structures stretched to each one's own lattice, and take r²SCAN's correction for the mesh.", "definitions": "A solution energy is that of putting one guest atom in the crystal, and is positive where that costs energy. The guest comes from face-centred cubic Ag. A removed host atom goes to a reservoir at either of two limits. Each is where the host meets that pure element (face-centred cubic Al; hexagonal close-packed Sc) or, if that comes first, where the other element's vacancies cost nothing. Each method has its own limits, which are named as in r²SCAN. These are outer bounds, which ignore antisites, the host's other compounds and any that the guest would form. A relaxation volume is by how much the defect would swell a free crystal, from the cell's pressure. The strain energy is roughly what that swelling would take off the solution energy, and hasn't been taken off. A route's highest saddle includes the making of any vacancy, and so is its activation energy in equilibrium, along its easiest direction. Routes and sites that aren't listed aren't compared, and may be lower.", "known_errors": "These solution energies haven't been checked against measurements. In compounds, activation energies were on average 51% off the measured ones, and 9 of 10 were too high. That misses our mark for the values. In tests, a final mesh 1.6 times as dense moved 9 solution energies by 0.03 eV on average (0.9% of their size, and 0.06 eV at most). Cells of twice the size moved 15 solution energies by 0.05 eV on average (1.4% of their size, and 0.19 eV at most). VASP in our DFT code's place moved 9 solution energies by 0.01 eV on average (0.3% of their size, and 0.03 eV at most).", "host": {"name": "Al₃Sc", "structure": "Cu₃Au type", "space_group": "Pm-3m (221)", "r²SCAN lattice constants, Å": [4.087, 4.087, 4.087], "r²SCAN bulk modulus, GPa": 94, "supercell": "108 sites, at least 12.26 Å from their images", "formation energy, eV per atom": {"r²SCAN": -0.49, "PBEsol": -0.47, "RPBE": -0.44, "optB86b-vdW": -0.48}, "r²SCAN mean Bader charges, e": {"Al": -0.42, "Sc": 1.26}, "r²SCAN chemical potentials, in eV from the pure elements'": {"Al-rich": {"Al": 0.0, "Sc": -1.96}, "Sc-rich": {"Al": -0.65, "Sc": 0.0}}}, "sites": {"on the Al site": {"solution energy, eV": {"against pure Al": {"r²SCAN": 0.15, "PBEsol": 0.02, "RPBE": 0.09, "optB86b-vdW": 0.07}, "Al-rich": {"r²SCAN": 0.15, "PBEsol": 0.02, "RPBE": 0.09, "optB86b-vdW": 0.07}, "Sc-rich": {"r²SCAN": -0.51, "PBEsol": -0.61, "RPBE": -0.49, "optB86b-vdW": -0.57}}, "agreement": "r²SCAN, PBEsol, RPBE and optB86b-vdW put its value against pure Al from 0.02 to 0.15 eV, a spread of 87% of r²SCAN's value.", "in r²SCAN": {"guest's nearest atoms' distances, Å": {"Al": [2.86, 2.86, 2.86, 2.86, 2.86, 2.86, 2.86, 2.86], "Sc": [2.95, 2.95, 2.95, 2.95]}, "guest's Bader charge, e": -1.29, "guest's Bader volume, Å³": 23.0, "guest's moment, μB": 0.0, "relaxation volume, Å³": 2.3, "those distances in the perfect crystal, Å": {"Al": [2.89, 2.89, 2.89, 2.89, 2.89, 2.89, 2.89, 2.89], "Sc": [2.89, 2.89, 2.89, 2.89]}, "guest's distance from the site, Å": 0.0, "largest move of a host atom, Å": 0.06, "strain energy of the fixed cell, eV": 0.0, "atoms around the guest (x y z from it, Å)": "Al 0.00 2.03 2.02; Al -2.03 0.00 2.02; Al 2.03 0.00 2.02; Al -2.03 0.00 -2.02; Al 0.00 2.03 -2.02; Al 0.00 -2.03 2.02; Al 2.03 0.00 -2.02; Al 0.00 -2.03 -2.02; Sc -2.09 2.09 0.00; Sc 2.09 2.09 0.00; Sc -2.09 -2.09 0.00; Sc 2.09 -2.09 0.00"}}, "on the Sc site": {"solution energy, eV": {"against pure Sc": {"r²SCAN": 3.02, "PBEsol": 2.77, "RPBE": 2.6, "optB86b-vdW": 2.82}, "Al-rich": {"r²SCAN": 1.05, "PBEsol": 0.88, "RPBE": 0.85, "optB86b-vdW": 0.91}, "Sc-rich": {"r²SCAN": 3.02, "PBEsol": 2.77, "RPBE": 2.6, "optB86b-vdW": 2.82}}, "agreement": "r²SCAN, PBEsol, RPBE and optB86b-vdW put its value against pure Sc from 2.60 to 3.02 eV, a spread of 14% of r²SCAN's value.", "in r²SCAN": {"guest's nearest atoms' distances, Å": {"Al": [2.85, 2.85, 2.85, 2.87, 2.87, 2.87, 2.87, 2.87, 2.87, 2.88, 2.89, 2.89]}, "guest's Bader charge, e": -0.74, "guest's Bader volume, Å³": 20.3, "guest's moment, μB": 0.0, "relaxation volume, Å³": 0.3, "those distances in the perfect crystal, Å": {"Al": [2.89, 2.89, 2.89, 2.89, 2.89, 2.89, 2.89, 2.89, 2.89, 2.89, 2.89, 2.89]}, "guest's distance from the site, Å": 0.03, "largest move of a host atom, Å": 0.03, "strain energy of the fixed cell, eV": 0.0, "atoms around the guest (x y z from it, Å)": "Al 0.01 -2.02 2.01; Al -2.02 0.02 2.01; Al -2.02 -2.02 -0.02; Al 2.04 0.02 2.01; Al 2.04 -2.01 -0.02; Al 0.01 2.05 2.01; Al 0.01 -2.01 -2.05; Al -2.02 2.04 -0.02; Al -2.02 0.02 -2.05; Al 2.04 2.04 -0.02; Al 2.04 0.02 -2.04; Al 0.01 2.04 -2.04"}}}, "compared": {"Al-rich": {"lowest of these sites": {"r²SCAN": "Al site", "PBEsol": "Al site", "RPBE": "Al site", "optB86b-vdW": "Al site"}, "each route's highest saddle over the guest on its lowest site, eV": {"by Al vacancies": {"r²SCAN": 2.68, "PBEsol": 2.74, "RPBE": 2.36, "optB86b-vdW": 2.56}}}, "Sc-rich": {"lowest of these sites": {"r²SCAN": "Al site", "PBEsol": "Al site", "RPBE": "Al site", "optB86b-vdW": "Al site"}, "each route's highest saddle over the guest on its lowest site, eV": {"by Al vacancies": {"r²SCAN": 2.03, "PBEsol": 2.11, "RPBE": 1.78, "optB86b-vdW": 1.92}}}}, "run_times": ["r²SCAN relaxation of the perfect supercell, in our DFT code (108 atoms): 33 s on 16 vCPUs (AMD EPYC).", "r²SCAN single points at the full cutoff, on the fine mesh with a search for lower electronic states, and on the coarse mesh, in our DFT code, 3 runs (108 atoms): 340 to 513 s each on 16 vCPUs (AMD EPYC).", "single points in PBEsol, RPBE, optB86b-vdW, in our DFT code, 3 runs (108 atoms): 67 to 148 s each on 8 vCPUs (AMD EPYC).", "relaxations of a reference crystal or molecule in each functional, in our DFT code, 8 runs (2 to 4 atoms): 5 to 20 s each on 8 vCPUs (AMD EPYC).", "a search for single sites' forms with the learned potential PET-OMat-S 1.0, which only proposes structures, 2 runs (108 atoms): 40 to 61 s each on 4 vCPUs (AMD EPYC).", "r²SCAN relaxations of one site, in our DFT code, 2 runs (108 atoms): 39 to 55 s each on 8 vCPUs (AMD EPYC)."]}